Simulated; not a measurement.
{"formula": "Cd4ZnO5", "space_group": "I4", "property": "quasiparticle band gap", "method": {"name": "G₀W₀ from HSE06 with the DFT code's correction for the incomplete basis and the self-energy's off-diagonal terms, without phonons or spin–orbit coupling, but for the values that name the coupling", "program": "The DFT code, with the basis correction and the off-diagonal terms from", "known_error": "In our tests on 8 compounds of Zn, G₀W₀ from HSE06 with the basis correction and the self-energy's diagonal alone missed 4 measured band gaps by 0.7 eV on average (by 21% in the median) and by 1.1 at worst, and was always too wide. It lay from 0.38 eV above to 1.57 eV above the 4 measured optical gaps, which excitons can lower, and differed from them by 25% in the median. Spin–orbit coupling was left out of those tests. This record also has the off-diagonal terms, which usually narrow the gaps of Zn's oxides. With them, we have no test against measurement on like compounds."}, "notes": ["For the gap with spin–orbit coupling, each band edge is moved as the coupling moves it in r²SCAN.", "Coordinates of k are in the reciprocal axes of the conventional cell."], "structure": {"cell": {"a": 7.285, "c": 4.677}, "sites": [["Cd", "8c", 0.0985, 0.2977, 0], ["Zn", "2a", 0, 0, 0.4823], ["O", "2a", 0, 0, 0.0239], ["O", "8c", 0.0885, 0.2823, 0.5037]], "relaxed_in": "r²SCAN", "starting_structure": "a calculated one from the Alexandria database"}, "values": {"band_gap_eV": 1.6, "gap_type": "indirect", "valence_top_at": "zone-boundary point k = (0.5, 0, 0.5)", "conduction_bottom_at": "Γ", "least_direct_gap_eV": 2.69, "least_direct_gap_at": "Γ", "numerical_error_eV": 0.26, "quasiparticle_weight_at_valence_top": 0.77, "quasiparticle_weight_at_conduction_bottom": 0.84, "gap_between_the_same_states_in_HSE06_eV": 1.05, "gap_between_the_same_states_with_bare_exchange_eV": null, "band_gap_with_spin_orbit_eV": 1.6, "least_direct_gap_with_spin_orbit_eV": 2.69}, "measured": ["Measured on Cd0.8Zn0.2O (alloy, Fm-3m): optical gap 2.52 eV (film, Optical gap)."], "ground_state": {"method": "r²SCAN", "program": "dft", "energy_above_hull_meV_per_atom": 51, "band_gap_eV": 0.21, "magnetic_order": "none"}, "notes_on_the_results": {"notes": ["On 125 k-points, with the screening and the empty bands cut off at 100 eV, G₀W₀'s gap is an unconverged 1.00 eV between the two states that form the edges with the basis correction, but before the bands mix. Extrapolating the mesh, from 64 and 125 points, changes that by −0.04 eV. The DFT code's own correction for the incomplete basis, taken from two further runs on that finer mesh, one without it and one with it and with the program's own choice of bands and screening cutoff, changes it by +0.65 eV. The self-energy's off-diagonal terms, which let the bands mix, are from one more run on that mesh, and change the gap by 0.00 eV. An edge lies between the mesh's points, where the correction is interpolated. The numerical error is about ±0.26 eV, mostly from the basis. The basis's share of that error isn't measured for this crystal, but is taken as 40% of the correction, and at least 0.25 eV. That of the mixing isn't estimated, and is left out.", "An edge lies at a k-point that only the coarser mesh has, so the gap with bare exchange isn't given.", "Where HSE06 mixes Zn's filled 3d levels into the valence top, the off-diagonal terms can undo part of that and raise the top, though no second code has checked by how much.", "The weights Z, the gaps between the same states and any remark on the bands' order are for the states before they mix.", "The compact d levels of Cd and Zn converge very slowly with the basis in GW, so where they form a band edge, the gap rests on the DFT code's correction for that basis, and may be off by a few tenths of an eV. Its accuracy isn't established for Cd and Zn, where the error may be larger.", "Spin–orbit coupling changes r²SCAN's gap by under 0.02 eV.", "The quasiparticle equation is linearised, but for the off-diagonal terms' effect, which is the difference between its roots with and without them. The weights Z are from the runs without the basis correction.", "The DFT code gives the quasiparticle levels and their correction for the basis, and our own scripts extrapolate them in k-points and interpolate them onto a denser mesh of k-points."]}, "run_times": {"this_property": ["G₀W₀@HSE06 quasiparticle energies with their ground state (10 atoms, 4×4×4 k-mesh, 343 bands, 100 eV screening cutoff): 38 s on 16 vCPUs (AMD EPYC).", "G₀W₀@HSE06 quasiparticle energies with their ground state (10 atoms, 5×5×5 k-mesh, 343 bands, 100 eV screening cutoff): 28 s on 60 vCPUs (AMD EPYC).", "r²SCAN single point with band energies (10 atoms, 180 k-points, bands at 27 k-points): 12 s on 4 vCPUs (AMD EPYC).", "G₀W₀@HSE06 quasiparticle energies without the basis correction, with their ground state (10 atoms, 5×5×5 k-mesh, 343 bands, 100 eV screening cutoff): 7.1 min on 4 vCPUs (Intel Xeon).", "G₀W₀@HSE06 quasiparticle energies with the basis correction, with their ground state (10 atoms, 5×5×5 k-mesh, 247 bands, 100 eV screening cutoff): 8.1 min on 4 vCPUs (Intel Xeon).", "G₀W₀@HSE06 quasiparticle energies with the basis correction and off-diagonal terms, with their ground state (10 atoms, 5×5×5 k-mesh, 247 bands, 100 eV screening cutoff): 16 min on 4 vCPUs (Intel Xeon).", "r²SCAN+SOC single point with band energies (10 atoms, 160 k-points, with a search for the band edges over many further k-points): 13 s on 16 vCPUs (AMD EPYC).", "Together these used 2.8 vCPU-hours."]}}